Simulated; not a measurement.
{"formula": "W2Co3Si", "space_group": "P6_3/mmc", "property": "magnetic ground state among collinear orders", "method": {"name": "r²SCAN", "program": "dft", "known_error": "On metals of V to Ni other than oxides and halides in our tests, it told rightly whether a magnet has a net moment or is an antiferromagnet in 82 of 96, made strong magnets' net moments 14% too large on average, and gave moments to 13 of 22 that have no magnetic order. Its competing phases and elements may have used any of our builds. Put on one zero, their energies agreed within 0.13 meV per atom in nine of ten, but about one magnetic run in fifty ended in another state."}, "notes": ["The moments are spins alone, and a site's is that within a sphere whose radius is about 0.4 of its atom's shortest bond.", "The values with spin–orbit coupling rest on a further run, with no atom moved and the spins started along c. All the others leave it out.", "Moments that are too large can reverse the polarisation's sign, as they do in iron.", "r²SCAN puts the magnetic metals Cr, Fe and Co too low in energy beside many of their compounds, so one that has been made can seem unstable, most of all where that element is among its competing phases.", "In our tests r²SCAN made most magnetic metals' net moments too large, a few by over half. A weak moment can be several times too large, and even a large one may not be real."], "caution": "Some of these results are doubtful; see the notes after them.", "values": {"magnetic_order": "ferromagnetic", "kind_of_order_is_decided_in_this_method": false, "net_moment_μB_per_formula_unit": 0.78, "magnetisation_T": 0.13, "site_moments_μB": {"W": 0.06, "Co": 0.22}, "spin_polarisation_at_fermi_level_percent": -18, "with_spin_orbit": {"sizes_of_spin_moments_μB": {"Co": 0.25}, "net_spin_moment_μB_per_formula_unit": 0.85}, "without_it_on_the_same_k_points": {"sizes_of_spin_moments_μB": {"Co": 0.27}, "net_spin_moment_μB_per_formula_unit": 0.94}, "list_of_orders": [{"order": "parallel spins", "energy_meV_per_magnetic_atom": 0}, {"order": "no moments", "energy_meV_per_magnetic_atom": 3.2}, {"order": "spins opposed in 2/3 of the Co–Co pairs at 2.30 Å", "energy_meV_per_magnetic_atom": 3.2}]}, "structure": {"cell": {"a": 4.714, "c": 7.373}, "sites": [["W", "4f", "1/3", "2/3", 0.0641], ["Co", "6h", 0.8294, 0.6588, 0.25], ["Si", "2a", 0, 0, 0]], "relaxed_in": "r²SCAN", "starting_structure": "a calculated one, made by putting other elements into a structure from the Materials Project or the Crystallography Open Database and relaxing it with the learned potential PET-OMat"}, "ground_state": {"method": "r²SCAN", "program": "dft", "energy_above_hull_meV_per_atom": 24}, "notes_on_the_results": {"notes": ["By their coarse meshes of k-points, the list's energies can be several meV off.", "The polarisation is averaged over about 0.1 eV, and is negative since it favours the minority spin.", "Another structure of this formula, one from our own calculations in space group Cmcm, lies 14 meV per atom below the crystal.", "The magnetic order is undecided, since the lowest states are too close to rank with confidence. One of them has opposed spins and no net moment, and the values are for another. DFT often gives a metal weak moments that the real one lacks, so this one's may not be real.", "This is the lowest state found from 12 collinear starts. The list's distances and energies, per Co, are from rougher runs with fewer k-points, on the structure relaxed from parallel spins. With the two compared states relaxed and with the full k-points, the best other state (spins opposed in 2/3 of the pairs at 2.30 Å) lies 2.6 meV per Co higher."]}}